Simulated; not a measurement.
{"formula": "Tl2Sr(SeO4)2", "space_group": "R-3m", "property": "Seebeck coefficient against doping and temperature", "of": {"carriers": "holes"}, "method": {"name": "Boltzmann equation at a constant relaxation time, on HSE06's bands with spin–orbit coupling", "program": "The DFT code and BoltzTraP2 26.3.1", "known_error": "In our only tests with gaps over 1 eV in r²SCAN, on three oxides and TiCoSb, whose gaps reach 2.2 eV, it fell short of all 14 measured coefficients, typically by a third. Our tests had bands that were fitted to HSE06's levels at fewer k-points."}, "notes": ["Each mass is that of one parabolic band with as many holes and the same conductivity or Seebeck coefficient.", "The values without an axis are for grains of all orientations side by side.", "While one sign of carrier conducts, the coefficient depends on how the relaxation time changes with energy, and not on its length. The second set of values has scattering in proportion to the density of states, which in doped crystals missed measurements by more, nearly always falling short, and sometimes had the wrong sign.", "Doping only moves the Fermi level in the static crystal's bands, which is crude at 10²¹ per cm³. Phonon drag and polarons are left out, and whether the crystal can be so doped or so heated isn't calculated.", "The remaining notes are on the crystal's structure and ground state.", "The gap in r²SCAN is typically 20 to 30% too narrow, by our tests."], "caution": "Some of these results are doubtful; see the notes after them.", "values": {"net_doping_per_cm3": [1e+18, 1e+19, 1e+20, 1e+21], "seebeck_coefficient_microvolt_per_K": {"300 K": [768, 569, 372, 182], "600 K": [840, 641, 443, 246], "900 K": [864, 666, 468, 268]}, "seebeck_coefficient_with_scattering_by_density_of_states_microvolt_per_K": {"300 K": [737, 539, 342, 162], "600 K": [861, 662, 465, 276], "900 K": [905, 707, 509, 312]}, "seebeck_coefficient_by_axis_microvolt_per_K": {"a": {"300 K": [801, 602, 404, 212], "600 K": [856, 657, 459, 259], "900 K": [871, 673, 474, 273]}, "c": {"300 K": [732, 534, 336, 143], "600 K": [812, 613, 415, 221], "900 K": [851, 652, 454, 258]}}, "conductivity_over_relaxation_time_1e18_per_ohm_m_s": {"300 K": [0.0078, 0.078, 0.77, 7.0], "600 K": [0.0061, 0.061, 0.61, 5.9], "900 K": [0.0055, 0.055, 0.55, 5.4]}, "conductivity_over_relaxation_time_by_axis_1e18_per_ohm_m_s": {"a": {"300 K": [0.006, 0.06, 0.6, 6.0], "600 K": [0.0058, 0.058, 0.58, 5.8], "900 K": [0.0056, 0.056, 0.56, 5.5]}, "c": {"300 K": [0.011, 0.11, 1.1, 8.9], "600 K": [0.0067, 0.067, 0.66, 6.0], "900 K": [0.0055, 0.055, 0.55, 5.2]}}, "fermi_level_below_the_valence_band_top_eV": {"300 K": [-0.18, -0.12, -0.06, 0.01], "600 K": [-0.4, -0.28, -0.16, -0.04], "900 K": [-0.64, -0.46, -0.28, -0.09]}, "conductivity_mass_in_electron_masses": {"300 K": [3.6, 3.6, 3.7, 4.0], "600 K": [4.6, 4.6, 4.6, 4.8], "900 K": [5.1, 5.1, 5.1, 5.2]}, "seebeck_mass_in_electron_masses": {"300 K": [8.4, 8.4, 8.3, 8.2], "600 K": [7.3, 7.3, 7.3, 7.1], "900 K": [5.9, 5.9, 5.9, 5.7]}, "highest_power_factor_over_relaxation_time_1e10_W_per_m_K2_s": {"300 K": 23, "600 K": 36, "900 K": 39}, "doping_at_that_power_factor_per_cm3": {"300 K": 1e+21, "600 K": 1e+21, "900 K": 1e+21}, "seebeck_coefficient_at_that_power_factor_microvolt_per_K": {"300 K": 182, "600 K": 246, "900 K": 268}, "gap_of_these_bands_eV": 5.04}, "structure": {"cell": {"a": 5.749, "c": 22.287}, "sites": [["Tl", "6c", 0, 0, 0.2017], ["Sr", "3a", 0, 0, 0], ["Se", "6c", 0, 0, 0.3954], ["O", "6c", 0, 0, 0.3216], ["O", "18h", 0.1566, 0.8434, 0.5802]], "relaxed_in": "r²SCAN", "starting_structure": "a calculated one from the Materials Cloud three-dimensional crystals database, as copied in the data set Massive Atomic Diversity"}, "ground_state": {"method": "r²SCAN", "program": "dft", "energy_above_hull_meV_per_atom": 0, "magnetic_order": "none"}, "notes_on_the_results": {"notes": ["HSE06's levels were calculated at every k-point. A rough fit to them, from r²SCAN's bands, served only to choose the first of those k-points.", "The bands have a gap of 5.04 eV, against a gap of 4.17 eV in r²SCAN with spin–orbit coupling.", "Within 0.3 eV of their top, the valence bands have maxima at the zone-boundary point k = (0, 0.5, 1) (3 valleys). Here k is in the reciprocal axes of the conventional cell. Valleys with a barrier of under 15 meV between them count as one. Where two bands cross, the interpolation can make the crossing look like a valley.", "The sums count the calculated bands' states within 1.2 eV of the band edges, with BoltzTraP2's limit on the Fermi function's argument (fd._FD_XMAX) set to 60. For the second set, our script finds the mean squared velocity at each energy in bins of 0.005 meV, on up to eight randomly shifted k-meshes.", "BoltzTraP2 interpolated the bands from 200 k-points that symmetry leaves distinct, and misses further points near the edges by about 1 meV. As a check, the sums were repeated with those further points in the interpolation, with other random shifts. That changes the given tables of Seebeck coefficients and conductivities by 1% or less, with a coefficient's size taken as at least 86 μV/K and at most 500.", "The highest power factor is sought among the dopings of 10¹⁷ to 10²¹ per cm³ that give the coefficient the carriers' own sign, and leave the Fermi level within 0.5 eV of the gap. At 300, 600 and 900 K it is still rising at one of those limits."]}, "run_times": {"this_property": ["r²SCAN+SOC single point with band energies, 7 runs (13 atoms, 49 k-points): from 7 s (bands at 5 k-points) to 25 s (bands at 52 k-points) on 16 vCPUs (Intel Xeon), summing to 2.0 min.", "Gaussian-process model of a hybrid's correction to the bands, 4 runs: 2 s each on 4 vCPUs, summing to 8 s.", "HSE06+SOC single point with band energies, 3 runs (13 atoms, 25 k-points, light settings): from 1.8 min to 5.3 min (both of those: bands at 12 k-points) on 16 vCPUs (Intel Xeon), summing to 9.8 min.", "HSE06+SOC single point with band energies, 3 runs (13 atoms, 25 k-points, bands at 96 k-points, light settings): 8.2 to 16 min each on 16 vCPUs (Intel Xeon), summing to 35 min.", "BoltzTraP2, band interpolation and Boltzmann transport, 2 runs (13 atoms, 10 bands): 27 s (200 irreducible k-points) and 28 s (240 irreducible k-points) on 4 vCPUs (AMD EPYC).", "BoltzTraP2, band interpolation and search for valleys (13 atoms, 10 bands, 200 irreducible k-points): 3 s on 4 vCPUs (AMD EPYC).", "Together these used 13 vCPU-hours."]}}